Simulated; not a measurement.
{"formula": "SrCaAl", "space_group": "Cmcm", "property": "magnetic ground state among collinear orders", "method": {"name": "r²SCAN", "program": "dft", "known_error": "On metals with no moment on V to Ni or in an f shell in our tests, it told rightly whether a magnet has a net moment or is an antiferromagnet in 4 of 7, gave moments to 7 of 18 that have no magnetic order, and made weak magnets' moments several times too large. Its competing phases and elements may have used any of our builds. Put on one zero, their energies agreed within 0.13 meV per atom in nine of ten, but about one magnetic run in fifty ended in another state."}, "notes": ["The moments are spins alone, and a site's is that within a sphere whose radius is about 0.4 of its atom's shortest bond.", "The polarisation is averaged over about 0.1 eV."], "caution": "Some of these results are doubtful; see the notes after them.", "structure": {"cell": {"a": 4.544, "b": 22.837, "c": 4.412}, "sites": [["Sr", "4c", 0, 0.1853, 0.25], ["Ca", "4c", 0, 0.4318, 0.25], ["Al", "4c", 0, 0.033, 0.25]], "relaxed_in": "r²SCAN", "starting_structure": "a calculated one from the Alexandria database"}, "values": {"magnetic_order": "ferromagnetic", "kind_of_order_is_decided_in_this_method": false, "net_moment_μB_per_formula_unit": 0.4, "magnetisation_T": 0.041, "site_moments_μB": {"Sr": 0.04, "Ca": 0.04}, "spin_polarisation_at_fermi_level_percent": 2, "list_of_orders": [{"order": "parallel spins", "energy_meV_per_magnetic_atom": 0}, {"order": "no moments", "energy_meV_per_magnetic_atom": 7.7}]}, "ground_state": {"method": "r²SCAN", "program": "dft", "energy_above_hull_meV_per_atom": 39}, "notes_on_the_results": {"notes": ["By their coarse meshes of k-points, the list's energies can be several meV off.", "The magnetic order is undecided, since no order with opposed spins was tried. The values are for parallel spins. DFT often gives a metal weak moments that the real one lacks, so this one's may not be real.", "This is the lowest state found from two collinear starts. The list's distances and energies, per Sr or Ca or Al atom, are from rougher runs with fewer k-points, on the structure relaxed from parallel spins. With the two compared states relaxed and with the full k-points, the best other state lies 6.6 meV per Sr or Ca or Al atom higher. Most of the moment lies outside the spheres of the atoms that count as magnetic, so these energies aren't couplings between those atoms' spins."]}}